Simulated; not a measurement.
{"formula": "PtCrO2", "space_group": "R-3m", "property": "magnetocrystalline anisotropy and orbital moments", "method": {"name": "r²SCAN with spin–orbit coupling, by second variation with a local stand-in for r²SCAN's exchange–correlation kernel in the spins' response", "program": "dft", "known_error": "On 20 ferromagnetic metals in our tests, given their measured structures and orders, it had the measured easy direction for 15 and the anisotropy constant within a factor of two for 10, but another order can reverse its sign."}, "notes": ["These values belong to the calculated collinear order, which may well not be the real one, and another order would have others.", "The finest k-mesh has 1,792 points, with 105 empty bands and a smearing of 0.1 eV.", "The remaining notes are on the crystal's structure and ground state.", "A non-collinear magnetic order, of which none was calculated, may be lower.", "r²SCAN+U can choose the wrong magnetic order, or give one to a crystal that really has none."], "caution": "The crystal's structure or ground state is in some doubt; see the notes after the results.", "values": {"anisotropy_constant_MJ_per_m3": null}, "structure": {"cell": {"a": 2.911, "c": 18.249}, "sites": [["Pt", "3a", 0, 0, 0], ["Cr", "3b", 0, 0, 0.5], ["O", "6c", 0, 0, 0.1103]], "relaxed_in": "r²SCAN+U (U = 1 eV on Cr)", "starting_structure": "a calculated one from the Materials Project"}, "ground_state": {"method": "r²SCAN+U", "program": "dft", "energy_above_hull_meV_per_atom": 0, "magnetic_order": "antiferromagnetic"}, "notes_on_the_results": {"notes": ["None of the figures below is given as a value, since it is an oxide or a halide that comes out as a metal, which is often false and then spoils the anisotropy.", "Spin–orbit coupling is added to the collinear state by second variation. In r²SCAN the spin moments within atomic spheres are Cr ±2.36 μB. This calculation leaves out the U, so its moments and gap differ from the ground state's.", "The easiest direction comes out as [−0.12 −0.24 1]. Spins along a cost 0.0188 meV per magnetic atom more, and along [0.50 1 0], the hardest, 0.0494. The barrier between the first two is K = 0.067 MJ/m³, to within about 0.006 from the k-points and their smearing. The order has less symmetry than the crystal, and this is for the domain whose spins are reversed by the shortest step along [110] and kept by that along a.", "Orbital moments within atomic spheres, in second variation, with the spins along [−0.12 −0.24 1] and then along a, and positive where parallel to the atom's spin: Cr −0.010 and −0.011 μB.", "In the calculated order, spins are opposed in 2/3 of the Cr–Cr pairs at 2.91 Å. The real crystal's pattern can be another.", "The remaining notes are on the crystal's structure and ground state.", "In its magnetic order, a distortion strains the crystal by up to 0.4% and shifts atoms by up to 0.02 Å, which is averaged out in the structure that is given.", "The crystal comes out as a metal with its U, which suits insulators: a U favours moments, and an order of charges or orbitals that would open a gap can be missed."]}, "run_times": {"this_property": ["r²SCAN single point with force-theorem magnetic anisotropy, 2 runs (16 atoms, 224 k-points, spin-polarised): 1.9 min and 2.7 min (1,792-point k-mesh for the non-self-consistent bands) on 16 vCPUs.", "pymatgen, Ewald sums of magnetic dipoles: 1 s on 4 vCPUs (Intel Xeon).", "Together these used 74 vCPU-minutes."]}}